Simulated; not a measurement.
{"formula": "Rb3LiCe2O6", "space_group": "C2/m", "property": "spin–orbit splittings at the band edges", "method": {"name": "r²SCAN with spin–orbit coupling", "program": "dft", "known_error": "In our tests on 11 semiconductors with no atom heavier than tellurium, r²SCAN's split-off energies were typically 5% under the measured ones (in Carrier and Wei, arXiv:cond-mat/0403409), while its gaps are usually too narrow, and its spin splittings have had only one test against measurement (Sakano et al., arXiv:1205.3005)."}, "notes": ["The bands, and so the gap, were made self-consistent with spin–orbit coupling, with no atom moved.", "The crystal has an inversion, which with time reversal keeps every level twofold, so no band's spins are split.", "Coordinates of k are in the reciprocal axes of the conventional cell.", "The remaining notes are on the crystal's structure and ground state.", "The gap in r²SCAN is typically 20 to 30% too narrow, by our tests."], "values": {"r²SCAN_gap_without_the_coupling_eV": 2.64, "r²SCAN_gap_with_the_coupling_eV": 2.53, "valence_top_at": "near k = (0.36, 0.99, −0.2)", "conduction_bottom_at": "zone-boundary point k = (0, 0, 0.5)", "valence_spin_splitting_meV": 0, "valence_spin_splitting_coefficient_α_eV_Å": 0, "conduction_spin_splitting_meV": 0, "conduction_spin_splitting_coefficient_α_eV_Å": 0}, "structure": {"cell": {"a": 6.075, "b": 10.652, "c": 6.748, "beta": 106.84}, "sites": [["Rb", "2a", 0, 0, 0], ["Rb", "4g", 0, 0.3441, 0], ["Li", "2d", 0, 0.5, 0.5], ["Ce", "4h", 0, 0.1664, 0.5], ["O", "4i", 0.2032, 0, 0.6736], ["O", "8j", 0.243, 0.3172, 0.684]], "relaxed_in": "r²SCAN", "starting_structure": "a calculated one from the Alexandria database"}, "ground_state": {"method": "r²SCAN", "program": "dft", "energy_above_hull_meV_per_atom": 49, "magnetic_order": "none"}, "notes_on_the_results": {"notes": ["Without the coupling, neither edge is a threefold level that lies clear of the other bands, so no split-off energy is given."]}, "run_times": {"this_property": ["r²SCAN+SOC single point with band energies (12 atoms, 45 k-points, with a search for the band edges over many further k-points): 11 s on 16 vCPUs (Intel Xeon)."]}}